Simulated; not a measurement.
{"film": "hydrogenated amorphous silicon nitride (SiN:H) with 20% H", "guest": "Cu", "charge": "+1", "method": "Plane-wave PAW DFT in our DFT code, at Γ, in fixed periodic cells with one added atom of the guest. Many starts were proposed by a learned potential, and r²SCAN found every structure here, with a cutoff of 330 eV, coarse grids and a held total spin. Energies are single points at those structures, with a free spin and the program's search for lower electronic states, in r²SCAN, r²SCAN+rVV10 and PBEsol at 570 eV, and in HSE06 and DD-PBE0 at 510 eV. (The cutoffs are smooth, and the program's warnings quote their upper ends, 10% higher.) Another method may prefer another site, spin or path than r²SCAN's. DD-PBE0 is PBE0 with 1/ε∞ of exact exchange, here 0.28. A full shell with a wide gap was tested for a magnetic state only in r²SCAN. There is no spin–orbit coupling, and no thermal or zero-point term. A cell's highest filled and lowest empty Kohn–Sham levels are given where they lie at the guest, shifted for its images, which can put them outside the gap.", "cells": "The film is modelled by 5 periodic cells, with no surface, which were chosen from 12 for a low energy and a wide gap. Each was built from chosen groups, with no dangling bond, by Wooten, Winer and Weaire's bond switching on our own rough springs, at a chosen 2.5 g/cm³, so its chemistry is assumed, and a deposited film has more defects. The learned potential PET-MAD-S 1.6 then relaxed each, with or without a brief anneal, and kept whichever of 40 or more local disturbances lowered it, and r²SCAN+rVV10 relaxed it to zero stress. This record uses 4 of them. Once relaxed, the fourth has one twofold N.", "check_against_measurements": "This has only loose comparisons. r²SCAN's barrier of Cu⁺ is 31% over a tracer's 1.1 eV in a CVD nitride with 16% H (Gupta et al., Appl. Phys. Lett., 1992, where the charge is our assumption). Na⁺'s is nine times a fit to flat-band shifts, whose prefactor is too low for a hop in the bulk. In the method's main check, which it missed, singly charged ions' barriers in SiO₂ and As₂Se₃ were about a quarter too low.", "known_errors": "Cells' barriers scatter by a median 21% of their mean. A missed chain leaves a barrier too high, and a missed site too low. Searched twice as hard from another seed, 11 barriers under 2.8 eV moved by a mean of 7% (37% at worst). Higher ones are usually too high: 11 moved by a mean of 12% (39% at worst), mostly downwards. The RPA, at r²SCAN's structures, differed from 113 full shells' barriers by a mean of 4%, and VASP's r²SCAN from 14 barriers by 1%. In cells four times as large, 9 barriers at charge +1 moved by a mean of 1.4%, and 3 other saddles weren't found again. Real films have rarer and deeper traps, and other defects, than a few small cells do.", "film_alone": {"atoms_in_a_cell": {"Si": 44, "N": 62, "H": 26}, "density_g_per_cm3": 2.55, "r²SCAN_permittivity_at_Γ_as_a_median_of_three_cells": {"static": 6.71, "optical": 3.53}, "gap_at_Γ_eV": {"r²SCAN": 4.3, "r²SCAN+rVV10": 4.19, "PBEsol": 3.71, "HSE06": 5.17, "DD-PBE0": 6.19}, "flaws_summed_over_these_cells": {"N with 4 bonds": 1, "N with 2 bonds": 1}}, "definitions": "A cell's barrier is the highest top on the lowest chain of hops found that takes the guest from its lowest site to a site at least 10 Å away, and counts from the lowest site. The search, in r²SCAN, pulled the guest from the low sites in many directions, ran elastic bands between some of them, converged the saddles that mattered, and relaxed to both sides of each. The other methods were run only at the first site and r²SCAN's one or two highest tops, so they can miss their own highest. It's that atom's own barrier, with no field and no other defect. The charge is the whole cell's, and the barrier has no correction for its images. The film's strain energy is that of its atoms as they stand, with the guest taken away, over the untouched film. Its lasting change compares the last site with the first, each emptied and relaxed. Two of the film's atoms count as bonded up to 0.33 Å over their covalent radii's sum, unless both are Si, Ge, B or P and they share two or more N, O or C neighbours. A bond is listed as broken or made only if their distance also changes by over 0.5 Å, and a metal's contacts with metals, Si or Ge aren't listed.", "this_charge's_mean_energy_over_the_stablest_at_mid-gap_eV": {"r²SCAN": 0.53, "HSE06": 0.0}, "mean_barrier_eV": {"r²SCAN": 1.44, "r²SCAN+rVV10": 1.45, "PBEsol": 1.37, "HSE06": 1.36, "DD-PBE0": 1.36}, "methods_spread_percent_of_r²SCAN's": 6, "methods_agree_on_the_cells'_order": true, "rates": {"about": "log₁₀ of the rate a second of such a move, from each method's mean barrier, with an assumed prefactor of 10¹³ a second, no field, and the film and the charge unchanged. An error of 0.2 eV is 1.5 powers of ten at 400 °C.", "100 °C": {"r²SCAN": -6.4, "r²SCAN+rVV10": -6.6, "PBEsol": -5.5, "HSE06": -5.4, "DD-PBE0": -5.4, "r²SCAN's_slowest_and_fastest_cells": [-11.0, -3.1]}, "400 °C": {"r²SCAN": 2.2, "r²SCAN+rVV10": 2.1, "PBEsol": 2.7, "HSE06": 2.8, "DD-PBE0": 2.8, "r²SCAN's_slowest_and_fastest_cells": [-0.3, 4.1]}}, "by_cell": {"cell 1": {"search": "5 paths that a learned potential proposed, 231 pulls and 11 bands met 109 sites and 39 converged saddles, in 9,273 force calls, of which the last 3,991 gained little or nothing.", "barrier_eV": {"r²SCAN": 1.53, "r²SCAN+rVV10": 1.55, "PBEsol": 1.41, "HSE06": 1.46, "DD-PBE0": 1.46, "RPA on r²SCAN's orbitals, at Γ only, with a screening cutoff of 400 eV": 1.58}, "r²SCAN": {"lowest_site": {"film's_bonds_changed": "none", "neighbours_Å": "N 1.97, N 2.00, N 2.27", "guest's_Bader_charge_e": 0.61, "cell's_moment_μB": 0, "highest_filled_level": {"over_the_film's_valence_edge_eV": 0.48, "share_on_the_guest": 0.72}, "film's_strain_energy_eV": 0.88, "atoms_within_3.6_Å_of_the_guest_xyz": "N 1.76 0.53 -0.72; N -1.71 -0.11 1.03; N -0.48 -2.04 -0.87; H 2.33 0.47 0.13; H -2.29 -0.87 0.68; H -1.39 -2.28 -0.50; N -1.07 2.44 1.08; Si -2.39 1.49 0.61; N -1.44 0.03 -2.53; Si -0.58 -1.46 -2.50; Si 2.28 -0.95 -1.74; H 1.21 -1.23 2.57; Si 1.82 2.20 -1.42; Si -1.51 -0.49 2.79; Si 0.74 -3.19 -0.47; N 2.23 -2.42 -0.83; N 1.07 -1.24 -3.05; N -2.83 1.78 -1.06; Si -0.43 1.20 -3.34"}, "highest_top": {"distance_from_the_lowest_site_Å": 10.2, "film's_bonds_changed_since_then": "none", "neighbours_Å": "N 2.05, N 2.12, N 2.34, N 2.38, Si 2.44, N 2.61, Si 2.64", "guest's_Bader_charge_e": 0.65, "cell's_moment_μB": 0, "highest_filled_level": {"over_the_film's_valence_edge_eV": 0.4, "share_on_the_guest": 0.68}, "film's_strain_energy_eV": 0.98, "atoms_within_3.6_Å_of_the_guest_xyz": "N -0.48 2.00 -0.02; N 0.58 -0.09 -2.03; H 0.45 2.13 -0.45; H -0.25 -0.68 -2.13; N 0.04 0.08 2.34; N 1.86 -1.47 0.10; Si -0.37 1.67 1.74; N -0.84 -2.20 1.13; H -0.22 -2.38 -1.12; Si 0.52 -2.59 0.13; Si 1.93 -1.12 -1.65; H 2.37 0.89 1.46; Si -0.80 -1.38 2.68; H 0.81 0.22 3.02; H -2.97 -1.05 0.39; N -2.01 1.69 2.09"}, "hops": [{"top_eV": 1.1, "neighbours_at_the_top_Å": "H 1.77, N 2.14, N 2.45", "next_site_eV": 0.6, "neighbours_there_Å": "N 1.95, N 1.95, H 1.99", "guest_moves_Å": 3.9, "film's_largest_move_Å": 1.3, "lesser_sites_passed": 4}, {"top_eV": 1.18, "neighbours_at_the_top_Å": "H 1.86, N 2.05", "next_site_eV": 0.85, "neighbours_there_Å": "N 2.08, N 2.08", "guest_moves_Å": 2.4, "film's_largest_move_Å": 1.2, "lesser_sites_passed": 2}, {"top_eV": 1.16, "neighbours_at_the_top_Å": "H 1.88, N 2.16, N 2.47", "next_site_eV": 0.34, "neighbours_there_Å": "N 1.94, N 1.97", "guest_moves_Å": 2.4, "film's_largest_move_Å": 2.0}, {"top_eV": 0.87, "neighbours_at_the_top_Å": "H 1.88, N 2.11", "next_site_eV": 0.36, "neighbours_there_Å": "N 1.99, N 2.02, N 2.58", "guest_moves_Å": 3.5, "film's_largest_move_Å": 1.0, "lesser_sites_passed": 1}, {"top_eV": 1.1, "neighbours_at_the_top_Å": "N 2.10, N 2.18, N 2.54", "next_site_eV": 0.56, "neighbours_there_Å": "N 2.02, N 2.06, N 2.27, Si 2.92", "guest_moves_Å": 2.5, "film's_largest_move_Å": 1.3, "lesser_sites_passed": 1}, {"top_eV": 1.53, "neighbours_at_the_top_Å": "N 2.05, N 2.12, N 2.34, N 2.38, Si 2.44, N 2.61, Si 2.64", "next_site_eV": 0.66, "neighbours_there_Å": "H 1.55, N 1.93, N 1.98", "guest_moves_Å": 4.2, "film's_largest_move_Å": 1.8, "lesser_sites_passed": 1}], "film's_bonds_changed_at_the_end": "none", "lasting_change_in_the_film_eV": 0.0}}, "cell 2": {"search": "236 pulls and 24 bands met 92 sites and 14 converged saddles, in 8,581 force calls, of which the last 3,854 gained little or nothing.", "barrier_eV": {"r²SCAN": 1.25, "r²SCAN+rVV10": 1.25, "PBEsol": 1.23, "HSE06": 1.26, "DD-PBE0": 1.26}, "r²SCAN": {"lowest_site": {"film's_bonds_changed": "none", "neighbours_Å": "H 1.81, N 2.04, N 2.05, N 2.10", "guest's_Bader_charge_e": 0.61, "cell's_moment_μB": 0, "highest_filled_level": {"over_the_film's_valence_edge_eV": 0.55, "share_on_the_guest": 0.73}, "film's_strain_energy_eV": 0.35, "atoms_within_3.6_Å_of_the_guest_xyz": "H 0.87 1.04 -1.20; N 1.02 1.09 1.38; N -0.73 -1.65 -0.98; N -1.63 1.17 -0.64; H 1.75 0.44 1.67; H -0.03 -2.37 -0.77; H -1.22 1.93 -1.20; Si -0.17 1.35 2.65; Si 1.63 0.88 -2.45; Si -2.33 1.85 0.81; Si -0.61 -1.30 -2.75; N -0.66 -0.24 3.04; H 2.58 -1.96 0.04; Si -2.35 -2.23 -0.36; Si -2.73 0.37 -1.75; Si 1.79 2.62 0.99; H 0.29 -2.70 1.94; N 0.90 -0.55 -3.20; Si -2.21 -0.81 2.41; N -1.20 2.53 1.88; N -3.01 0.46 1.56; N -2.31 -2.31 1.38"}, "highest_top": {"distance_from_the_lowest_site_Å": 10.0, "film's_bonds_changed_since_then": "none", "neighbours_Å": "H 1.63, H 2.04, N 2.13, N 2.17", "guest's_Bader_charge_e": 0.56, "cell's_moment_μB": 0, "highest_filled_level": {"over_the_film's_valence_edge_eV": -0.35, "share_on_the_guest": 0.55}, "film's_strain_energy_eV": 0.44, "atoms_within_3.6_Å_of_the_guest_xyz": "H 0.21 -0.59 1.50; H 0.93 -1.71 -0.64; N -1.34 0.74 -1.47; N 1.02 1.86 -0.46; Si -0.74 2.32 -0.82; Si 1.77 -0.51 1.88; H -2.32 -0.70 1.08; N 2.61 -0.96 0.48; N 0.82 -2.43 -1.34; H -1.52 2.48 0.39; Si -2.94 0.00 -1.09; H 2.48 -1.94 0.24; N 2.04 1.22 2.11; N -3.14 -0.35 0.59; Si 1.68 2.56 1.03; Si -0.60 0.61 -3.11; Si 2.13 1.79 -1.82; H -1.52 1.86 2.34; N 1.03 1.25 -3.06"}, "hops": [{"top_eV": 1.23, "neighbours_at_the_top_Å": "H 1.49, N 1.95, N 2.08", "next_site_eV": 0.35, "neighbours_there_Å": "H 1.92, N 2.09, N 2.10, H 2.23", "guest_moves_Å": 3.1, "film's_largest_move_Å": 1.7, "lesser_sites_passed": 1}, {"top_eV": 1.22, "neighbours_at_the_top_Å": "H 1.84, N 2.20, N 2.34", "next_site_eV": 0.89, "neighbours_there_Å": "N 1.93, N 1.94", "guest_moves_Å": 3.1, "film's_largest_move_Å": 1.4, "lesser_sites_passed": 3}, {"top_eV": 1.09, "neighbours_at_the_top_Å": "N 2.01, N 2.08, H 2.15", "next_site_eV": 0.23, "neighbours_there_Å": "N 1.92, N 1.92", "guest_moves_Å": 2.6, "film's_largest_move_Å": 1.4}, {"top_eV": 1.06, "neighbours_at_the_top_Å": "H 1.74, N 2.13, N 2.52, N 2.59, N 2.60", "next_site_eV": 0.87, "neighbours_there_Å": "H 1.83, N 2.05, N 2.14", "guest_moves_Å": 2.5, "film's_largest_move_Å": 1.7, "lesser_sites_passed": 1}, {"top_eV": 1.25, "neighbours_at_the_top_Å": "H 1.63, H 2.04, N 2.13, N 2.17", "next_site_eV": 1.11, "neighbours_there_Å": "H 1.62, H 1.99, N 2.13, N 2.14, Si 2.55", "guest_moves_Å": 0.8, "film's_largest_move_Å": 1.8}], "film's_bonds_changed_at_the_end": "none", "lasting_change_in_the_film_eV": -0.03}}, "cell 3": {"search": "218 pulls and 26 bands met 59 sites and 25 converged saddles, in 8,288 force calls, of which the last 3,945 gained little or nothing.", "barrier_eV": {"r²SCAN": 1.19, "r²SCAN+rVV10": 1.2, "PBEsol": 1.15, "HSE06": 1.1, "DD-PBE0": 1.11}, "r²SCAN": {"lowest_site": {"film's_bonds_changed": "none", "neighbours_Å": "N 1.87, N 1.89", "guest's_Bader_charge_e": 0.58, "cell's_moment_μB": 0, "highest_filled_level": {"over_the_film's_valence_edge_eV": -0.35, "share_on_the_guest": 0.6}, "film's_strain_energy_eV": 0.93, "atoms_within_3.6_Å_of_the_guest_xyz": "N -0.41 1.77 -0.46; N -0.08 -1.61 0.98; H -1.40 1.73 -0.71; H -0.60 -2.28 0.41; N 1.96 -1.72 -0.55; Si 1.58 -2.06 1.10; Si -0.44 2.51 1.22; H -2.51 -0.61 1.25; N 2.92 0.71 0.18; Si -0.86 -1.58 2.53; H -1.97 -0.79 -2.29; H -3.01 0.86 0.07; Si 0.39 2.69 -1.76; N 2.15 -0.99 2.31; Si 3.12 -0.53 -1.10; H 1.88 -2.52 -1.17; N -1.25 1.76 2.59; N 1.28 2.70 1.60; N -2.41 -1.24 2.04; H -2.09 -2.65 -0.56; Si 2.47 2.40 0.26"}, "highest_top": {"distance_from_the_lowest_site_Å": 1.1, "film's_bonds_changed_since_then": "none", "neighbours_Å": "H 1.85, N 2.12, N 2.17", "guest's_Bader_charge_e": 0.64, "cell's_moment_μB": 0, "highest_filled_level": {"over_the_film's_valence_edge_eV": 0.3, "share_on_the_guest": 0.71}, "film's_strain_energy_eV": 0.97, "atoms_within_3.6_Å_of_the_guest_xyz": "H 0.57 1.59 0.75; N 1.75 -1.15 0.33; N -0.28 -1.06 1.87; N -0.30 2.11 0.55; H -0.79 -1.79 1.37; H -2.18 -0.28 -1.36; H 1.84 -1.99 -0.25; N 0.32 -0.18 -2.73; Si 1.37 -1.51 2.02; Si 2.98 0.03 -0.17; H -2.24 -2.16 0.35; H -0.03 -1.11 -2.95; N 2.72 1.26 1.11; Si -1.00 1.05 -2.89; Si 0.25 3.16 -0.80; N -2.39 0.20 -2.24; N -0.06 2.47 -2.37; N 2.85 0.84 -1.70; H -2.69 -0.11 2.16; H -3.12 1.38 0.95"}, "hops": [{"top_eV": 0.61, "neighbours_at_the_top_Å": "N 2.01, N 2.01", "next_site_eV": 0.34, "neighbours_there_Å": "N 1.90, N 1.91", "guest_moves_Å": 2.5, "film's_largest_move_Å": 1.8, "lesser_sites_passed": 1}, {"top_eV": 1.19, "neighbours_at_the_top_Å": "H 1.85, N 2.12, N 2.17", "next_site_eV": 0.37, "neighbours_there_Å": "H 1.74, N 1.98, N 2.02", "guest_moves_Å": 3.5, "film's_largest_move_Å": 0.8, "lesser_sites_passed": 1}, {"top_eV": 0.73, "neighbours_at_the_top_Å": "N 1.95, N 2.25, N 2.39, Si 2.47, N 2.50, Si 2.58", "next_site_eV": 0.25, "neighbours_there_Å": "N 1.95, N 2.04, N 2.58, Si 2.77", "guest_moves_Å": 2.7, "film's_largest_move_Å": 0.7, "lesser_sites_passed": 1}, {"top_eV": 1.07, "neighbours_at_the_top_Å": "H 1.88, N 2.35, N 2.37", "next_site_eV": 0.05, "neighbours_there_Å": "H 1.91, H 1.91, N 2.05, N 2.19", "guest_moves_Å": 3.6, "film's_largest_move_Å": 0.3}, {"top_eV": 1.06, "neighbours_at_the_top_Å": "H 1.60, H 1.61", "next_site_eV": 0.7, "neighbours_there_Å": "N 2.00, N 2.00, H 2.05", "guest_moves_Å": 3.2, "film's_largest_move_Å": 1.4, "lesser_sites_passed": 1}, {"top_eV": 0.96, "top_is": "a site with next to no barrier beside it", "neighbours_at_the_top_Å": "N 2.17, N 2.17, N 2.57, Si 2.60", "next_site_eV": 0.96, "neighbours_there_Å": "N 2.17, N 2.17, N 2.57, Si 2.60", "guest_moves_Å": 1.4, "film's_largest_move_Å": 0.7}], "film's_bonds_changed_at_the_end": "none", "lasting_change_in_the_film_eV": 0.0}}, "cell 4": {"search": "282 pulls and 12 bands met 91 sites and 29 converged saddles, in 10,612 force calls, of which the last 3,823 gained little or nothing.", "barrier_eV": {"r²SCAN": 1.78, "r²SCAN+rVV10": 1.8, "PBEsol": 1.71, "HSE06": 1.61, "DD-PBE0": 1.62}, "r²SCAN": {"lowest_site": {"film's_bonds_changed": "none", "neighbours_Å": "N 1.86, N 1.94", "guest's_Bader_charge_e": 0.58, "cell's_moment_μB": 0, "highest_filled_level": {"over_the_film's_valence_edge_eV": -0.06, "share_on_the_guest": 0.64}, "film's_strain_energy_eV": 0.8, "atoms_within_3.6_Å_of_the_guest_xyz": "N 0.82 -1.67 0.02; N -0.39 1.86 -0.43; H -0.76 1.64 -1.36; H -2.25 -0.04 -1.58; N 2.51 1.38 0.04; Si 1.32 2.45 -0.76; Si 2.19 -1.69 1.07; N 1.04 0.10 -2.78; Si 0.78 -2.79 -1.24; N 2.23 -0.43 2.21; Si -0.50 -0.66 -3.07; N -1.96 0.11 -2.54; Si 2.40 1.22 1.78; Si -1.74 2.80 0.29; H 1.28 2.04 2.28; N -0.09 -2.33 -2.71"}, "highest_top": {"distance_from_the_lowest_site_Å": 8.1, "film's_bonds_changed_since_then": "none", "neighbours_Å": "N 2.05, H 2.17, N 2.19, N 2.40", "guest's_Bader_charge_e": 0.61, "cell's_moment_μB": 0, "highest_filled_level": {"over_the_film's_valence_edge_eV": -0.09, "share_on_the_guest": 0.72}, "lowest_empty_level": {"over_the_film's_valence_edge_eV": 2.64, "share_on_the_guest": 0.44}, "film's_strain_energy_eV": 0.67, "atoms_within_3.6_Å_of_the_guest_xyz": "N 0.07 -0.20 2.04; H 2.10 0.40 -0.37; N 0.57 -2.11 0.03; H 0.80 0.51 2.15; N -2.17 -0.78 -0.63; H -2.07 -0.15 1.41; H -2.03 -0.29 -1.51; Si -1.15 -2.27 -0.63; Si 0.83 -1.75 1.79; N -2.40 -0.31 2.36; N 2.38 -1.23 2.24; H -0.36 -1.00 -3.33; Si 2.19 -2.64 -0.84; Si -1.09 0.00 3.37"}, "hops": [{"top_eV": 0.83, "neighbours_at_the_top_Å": "N 1.90, N 2.57", "next_site_eV": 0.52, "neighbours_there_Å": "N 1.87, N 1.92", "guest_moves_Å": 2.0, "film's_largest_move_Å": 1.4}, {"top_eV": 1.3, "neighbours_at_the_top_Å": "N 2.00, N 2.25, N 2.33, Si 2.38, N 2.57", "next_site_eV": 0.99, "neighbours_there_Å": "N 1.96, N 1.96, Si 2.43", "guest_moves_Å": 2.1, "film's_largest_move_Å": 2.1, "lesser_sites_passed": 2}, {"top_eV": 1.58, "neighbours_at_the_top_Å": "N 2.01, N 2.07", "next_site_eV": 0.43, "neighbours_there_Å": "H 1.63, N 2.03, N 2.08, N 2.61", "guest_moves_Å": 4.8, "film's_largest_move_Å": 1.8, "lesser_sites_passed": 1}, {"top_eV": 1.78, "neighbours_at_the_top_Å": "N 2.05, H 2.17, N 2.19, N 2.40", "next_site_eV": 0.8, "neighbours_there_Å": "N 1.87, N 1.91, N 2.15", "guest_moves_Å": 3.8, "film's_largest_move_Å": 1.5, "lesser_sites_passed": 1}, {"top_eV": 1.01, "neighbours_at_the_top_Å": "N 1.93, N 1.96, N 2.05, N 2.44", "next_site_eV": 0.77, "neighbours_there_Å": "N 1.91, N 1.95, N 2.61", "guest_moves_Å": 2.4, "film's_largest_move_Å": 1.0}], "film's_bonds_changed_at_the_end": "none", "lasting_change_in_the_film_eV": 0.22}}}, "doubts": ["Some of these results are doubtful; see the notes after them."], "notes_on_the_results": {"doubts": ["At the lowest site in cell 4, the guest binds to or undoes a flaw of the cell's own (N with 2 bonds), which may hold some of the charge, and may be rarer in a real film."]}, "run_times": ["further relaxations at one charge, in r²SCAN at the searches' cutoff, in our DFT code, 4 runs (133 atoms): 64 to 68 s each on one H200.", "a stretch of the search for hops, in r²SCAN at the searches' cutoff, in our DFT code, 5 runs (133 atoms): 339 to 1,245 s each on one H200.", "searches for saddles and their ends with a learned potential, and not DFT, 2 runs (133 atoms): 203 to 252 s each on one shared H100.", "saddles from proposed paths, in r²SCAN at the searches' cutoff, in our DFT code (133 atoms): 50 s on one H200.", "bands that could complete a lower chain, in r²SCAN at the searches' cutoff, in our DFT code, 3 runs (133 atoms): 34 to 68 s each on one H100.", "single points in r²SCAN, with the search for lower states, in our DFT code, 14 runs (132 to 133 atoms): 27 to 351 s each on 8 vCPUs (AMD EPYC).", "single points in r²SCAN, then r²SCAN+rVV10, then PBEsol, with the search for lower states, in our DFT code, 11 runs (133 atoms): 69 to 109 s each on 8 vCPUs (AMD EPYC).", "single points in HSE06, then DD-PBE0, with the search for lower states, in our DFT code, 11 runs (133 atoms): 14 to 20 s each on one H200.", "relaxations of the film with the guest taken out, in r²SCAN at the searches' cutoff, in our DFT code, 4 runs (132 atoms): 169 to 249 s each on 4 vCPUs (AMD EPYC).", "single point with r²SCAN, then the RPA, in our DFT code, 2 runs (133 atoms): 38 to 44 s each on one H200."]}